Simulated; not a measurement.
{"formula": "SrPdRuO6", "space_group": "P312", "property": "magnetic moments under pressure", "method": {"name": "r²SCAN, from cells of slightly less and more volume with the shape and atoms relaxed, at 0 K", "program": "dft", "known_error": "In our tests of r²SCAN on three strongly magnetic metals, the net moment's fall with pressure was within 12% of the measured one in two of them, but three times too small in YFe₂, and in 29 crystals whose d ln m/d ln V was 1 or more, another meta-GGA found no magnetic order in half, and typically differed by a factor of two in the rest."}, "notes": ["The remaining notes are on the crystal's structure and ground state.", "Without a U, r²SCAN can turn an insulating oxide or halide with moments into a metal.", "r²SCAN can give a metal moments that are too large, or that the real one lacks, and can choose the wrong order."], "caution": "Some of these results are doubtful; see the notes after them.", "values": {"log_moment_slope_with_log_volume": 0.05, "hydrostatic_bulk_modulus_GPa": 90.4}, "structure": {"cell": {"a": 5.193, "c": 5.308}, "sites": [["Sr", "1a", 0, 0, 0], ["Pd", "1d", "1/3", "2/3", 0.5], ["Ru", "1f", "2/3", "1/3", 0.5], ["O", "6l", 0.3824, 0.0092, 0.7015]], "relaxed_in": "r²SCAN", "starting_structure": "a calculated one from the Alexandria database"}, "ground_state": {"method": "r²SCAN", "program": "dft", "energy_above_hull_meV_per_atom": 42, "magnetic_order": "ferromagnetic"}, "notes_on_the_results": {"notes": ["With 2% less and more volume (steps of 0.02 in ln V), and the shape and atoms relaxed, in the same magnetic order, the pressure changes by +1.88 and −1.73 GPa, which is a bulk modulus of 90.4 GPa. Each 1% of volume changes a by 0.15% and c by 0.71%.", "The integral of the spin density's size, which is 0.24 μB per atom, changes by −0.09% when squeezed and by +0.09% when stretched, so d ln m/d ln V is 0.05. The net moment doesn't change.", "Its elastic constants didn't settle whether the structure is mechanically stable, and these results are for it with its symmetry kept.", "The remaining notes are on the crystal's structure and ground state.", "A distortion to a lower symmetry strains the crystal by up to 0.9% and shifts atoms by up to 0.03 Å, which is averaged out in the structure that is given.", "The ground state leaves out spin–orbit coupling, which is strong on Ru, and can change or remove the moments, and with them the order and any gap."]}, "run_times": {"this_property": ["r²SCAN relaxation in a fixed cell, 7 runs (9 atoms, 720 k-points, spin-polarised): from 38 s (1 step) to 2.4 min (7 steps) on 16 vCPUs (AMD EPYC), summing to 8.6 min."]}}